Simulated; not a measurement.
{"formula": "PbHfSi2O7", "space_group": "C2", "property": "spin–orbit splittings at the band edges", "method": {"name": "r²SCAN with spin–orbit coupling", "program": "dft", "known_error": "In our tests on 11 semiconductors with no atom heavier than tellurium, r²SCAN's split-off energies were typically 5% under the measured ones (in Carrier and Wei, arXiv:cond-mat/0403409), while its gaps are usually too narrow, and its spin splittings have had only one test against measurement (Sakano et al., arXiv:1205.3005)."}, "notes": ["The bands, and so the gap, were made self-consistent with spin–orbit coupling, with no atom moved.", "Coordinates of k are in the reciprocal axes of the conventional cell.", "The remaining notes are on the crystal's structure and ground state.", "The gap in r²SCAN is typically 20 to 30% too narrow, by our tests.", "With spin–orbit coupling a gap in r²SCAN is usually too narrow, so it needn't be nearer the real one than the gap without."], "values": {"r²SCAN_gap_without_the_coupling_eV": 4.16, "r²SCAN_gap_with_the_coupling_eV": 3.81, "valence_top_at": "zone-boundary point k = (0, 0, 0.5)", "conduction_bottom_at": "near k = (0, 0.08, 0.5)", "valence_spin_splitting_meV": 0, "valence_spin_splitting_coefficient_α_eV_Å": "under 0.05", "conduction_spin_splitting_meV": 33, "conduction_spin_splitting_coefficient_α_eV_Å": 0.27}, "structure": {"cell": {"a": 7.06, "b": 8.738, "c": 4.685, "beta": 100.12}, "sites": [["Pb", "2a", 0, 0, 0], ["Hf", "2a", 0, 0.6021, 0], ["Si", "4c", 0.2084, 0.2796, 0.4261], ["O", "2b", 0, 0.218, 0.5], ["O", "4c", 0.1389, 0.7838, 0.2732], ["O", "4c", 0.1717, 0.4399, 0.2458], ["O", "4c", 0.2152, 0.6482, 0.7727]], "relaxed_in": "r²SCAN", "starting_structure": "a calculated one from the Open Quantum Materials Database"}, "ground_state": {"method": "r²SCAN", "program": "dft", "energy_above_hull_meV_per_atom": 45, "magnetic_order": "none"}, "notes_on_the_results": {"notes": ["Without the coupling, neither edge is a threefold level that lies clear of the other bands, so no split-off energy is given.", "Spins at the valence edge: the band's two branches lie within 1 meV of each other. Near the zone-boundary point k = (0, 0, 0.5) they have no splitting that is linear in k, or one with a coefficient under 0.05 eV Å. The fit gives about 0.023, which is too small to be resolved here.", "Spins at the conduction edge: the band's two branches lie 33 meV apart. The edge lies 0.060 Å⁻¹ from the zone-boundary point k = (0, 0, 0.5), where time reversal makes them meet, and 6.0 meV lower than the band there. Near that point they part by 2αk, with a linear coefficient α of 0.27 eV Å roughly across [3 0 1] and next to nothing along it. The spins mix Rashba's pattern with a radial one. Their component along any one axis makes up at most 50% of their squared length, with each direction of k weighted by its splitting squared. Rashba's pattern makes up 19% of the spins' squared length, with the same weights."]}, "run_times": {"this_property": ["r²SCAN+SOC single point with band energies (11 atoms, 75 k-points, with a search for the band edges over many further k-points): 31 s on 16 vCPUs (Intel Xeon)."]}}